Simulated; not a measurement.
{"formula": "Zn(IO3)2", "space_group": "P2_1", "property": "band gap under pressure", "method": {"name": "r²SCAN, from cells of slightly less and more volume with the shape and atoms relaxed, at 0 K", "program": "dft", "known_error": "In our tests of r²SCAN on nine mostly stiff crystals without moments, the gap's dE/d ln V was on average 1.0 eV from the measured one and its dE/dP 7 meV per GPa, though a soft crystal's error per GPa can be many times that."}, "notes": ["The slopes leave out spin–orbit coupling, which can change them.", "The remaining notes are on the crystal's structure and ground state.", "The gap in r²SCAN is typically 20 to 30% too narrow, by our tests."], "values": {"gap_slope_with_pressure_meV_per_GPa": -80.1, "gap_slope_with_log_volume_eV": 2.25, "least_direct_gap_slope_with_log_volume_eV": 1.88, "hydrostatic_bulk_modulus_GPa": 28.1}, "structure": {"cell": {"a": 5.493, "b": 5.176, "c": 9.42, "beta": 90.47}, "sites": [["Zn", "2a", 0.2312, 0, 0.2449], ["I", "2a", 0.2629, 0.433, 0.5669], ["I", "2a", 0.2698, 0.9139, 0.8995], ["O", "2a", 0.0129, 0.769, 0.3751], ["O", "2a", 0.0929, 0.7167, 0.776], ["O", "2a", 0.1507, 0.7902, 0.066], ["O", "2a", 0.338, 0.2219, 0.419], ["O", "2a", 0.4465, 0.2318, 0.1036], ["O", "2a", 0.4704, 0.2828, 0.6948]], "relaxed_in": "r²SCAN", "starting_structure": "a calculated one from the Materials Project"}, "measured": ["The measured bulk modulus is 21.6 GPa, fitted across three phases of the same symmetry, at room temperature, from a measured equation of state (quoted by Liang et al., Progress in Materials Science, 2023).", "A bulk modulus that is fitted to volumes under pressure depends on how fast the fit lets it rise with pressure, and can be off by several per cent. At room temperature it also tends to lie below its value at 0 K."], "ground_state": {"method": "r²SCAN", "program": "dft", "energy_above_hull_meV_per_atom": 0, "band_gap_eV": 3.72, "band_gap_with_spin_orbit_eV": 3.67, "magnetic_order": "none"}, "notes_on_the_results": {"notes": ["With 2% less and more volume (steps of 0.02 in ln V), and the shape and atoms relaxed, the pressure changes by +0.60 and −0.52 GPa, which is a bulk modulus of 28.1 GPa. Each 1% of volume changes a by 0.07%, b by 0.99% and c by −0.06%, and the angles too.", "The r²SCAN gap changes by −45 meV when squeezed and by +45 meV when stretched, so dE/d ln V is 2.25 eV and dE/dP is −80.1 meV per GPa.", "The least direct gap changes by −37 meV when squeezed and by +38 meV when stretched, so its dE/d ln V is 1.88 eV and its dE/dP is −67.1 meV per GPa."]}, "run_times": {"this_property": ["r²SCAN relaxation in a fixed cell, 7 runs (18 atoms, 150 k-points): from 27 s (3 steps) to 57 s (6 steps) on 16 vCPUs (AMD EPYC), summing to 4.9 min.", "r²SCAN single point with band energies, 2 runs (18 atoms, 36 k-points, bands at 47 k-points): 11 to 12 s each on 16 vCPUs (AMD EPYC).", "r²SCAN single point with band energies (18 atoms, 36 k-points, bands at 31 k-points): 31 s on 4 vCPUs (AMD EPYC).", "Together these used 87 vCPU-minutes."]}}